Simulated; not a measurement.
{"material": "amorphous SiO₂/largely crystalline HfO₂ with an oxide layer of 50% Tl and 50% Y", "family": "dipole layers between amorphous silica and largely crystalline hafnia", "design": {"dopant": "Y", "codopant": "Tl", "share": 50}, "added_cations_1e14_per_cm2": {"Tl": 3.63, "Y": 3.63}, "method": "Learned potentials made this structure. NEP89 quenched the two films, and PET-MAD relaxed them, and then, with every mass set to 25 u, melted the middle of the stack at 5000 K, held it at 3200 K for 4.5 ps, cooled it to 1400 K in 9 ps and then to 100 K, and relaxed it. r²SCAN at 500 eV (PAW, Γ point, dipole correction) then relaxed it for up to 12 steps, towards 0.12 eV/Å. Atoms tagged 0 stayed where the potentials put them, and those tagged 2 moved as one body. The undoped stacks' and crystalline oxides' values were calculated beforehand in the DFT code, with the same PAW files. A threshold shift is the vacuum step of a blank, which is the same stack with a layer of HfO₂, less this stack's.", "check_against_measurements": "This method missed its check: for six elements, differences between mean shifts were 0.32 V off, where 0.25 was allowed and predicting no change gives 0.44. That supports a large change's direction, and not its size. The other quantities are unchecked. No measured shift was compared for Tl. Measured with Y alone, in other stacks: −0.14 V for 0.1 nm of its oxide, and −0.22 V for 0.7 nm (Zheng et al., IEEE Transactions on Electron Devices, 2022).", "limits": "There is no silicon channel, gate metal or fixed charge, and the layer was put at the interface by hand. The potentials have no explicit long-range electrostatics. PET-MAD's energies favour large dipoles more than r²SCAN's do, so it probably exaggerates differences between layers. The slab's free faces can set its gap. The melt's height is fixed by an assumed volume for each oxide, which the added thickness mostly repeats.", "note": "This is one small glass. Its step scatters from glass to glass by 0.6 to 1.2 V, depending on the layer, so only the mean of many is a prediction. A state's shares are as the DFT code divides it among the atoms, and another division would give other shares.", "zero_of_the_shifts": "The blank only adds HfO₂ to HfO₂, which should shift nothing, yet its vacuum step lies 0.26 ± 0.05 V from that of the stack with no layer, for an unknown cause. So the zero of these shifts is unsure by about that much, and those from the blank were mostly more negative than the measured ones.", "threshold_shift_of_all_cells_V": {"mean": -0.823, "standard_error": 0.08, "cells": 124, "mean_from_the_stack_with_no_layer": -0.56}, "r2SCAN": {"vacuum_step_hafnia_less_silica_eV": -1.437, "slab_gap_eV": 3.297, "highest_filled_state_shares": {"O": 0.63, "Si": 0.03, "Hf": 0.0, "Y": 0.0, "Tl": 0.34}, "lowest_empty_state_shares": {"O": 0.42, "Si": 0.0, "Hf": 0.58, "Y": 0.0, "Tl": 0.01}, "threshold_shift_V": 0.042, "largest_force_left_eV_per_angstrom": 0.337, "dopants": {"Tl": {"effective_coordination_number": 2.83, "oxygen_bond_angstrom": 2.599, "share_of_its_oxygens_on_Si": 0.86, "share_of_its_oxygens_on_Hf": 0.29}, "Y": {"effective_coordination_number": 5.38, "oxygen_bond_angstrom": 2.257, "share_of_its_oxygens_on_Si": 0.72, "share_of_its_oxygens_on_Hf": 0.39}}, "Si_O_Si_bridges": 40, "oxygens_on_one_Si": 16, "O_O_bonds": 0}, "structure_from_the_learned_potentials": {"cell_angstrom": [10.5, 10.5, 29.0], "elements": "O O Si O Si O O O O O Si Si O O O O O O O Si O O Si O O O O O Si O O O O Si O Si O Si O O Si O O O Si O O O Si O Si Si Si Si Si O O O O O O O O O Si Si Si Si O Si O Si O O O Hf O O O O O O O Hf Hf O O O O O Hf Hf O O O O O O Hf Hf O O Hf O Hf O O Hf Hf O Hf Hf O O Hf O Hf O O Hf O O O O O O Hf O Hf O O Hf O O O Hf O Hf Hf O O Hf Hf O Y Y O Tl Tl O O Y O Tl Tl O O O O Y", "tags": "1110110010000111110001001100101010111010100110110100000000110000011111112122121211122221112122111121111112211221122212222121222211221112112221121111111111111111", "positions_angstrom": [[1.881, 7.569, 13.221], [10.199, 4.67, 9.592], [1.356, 0.681, 9.339], [2.556, 7.418, 8.72], [8.14, 0.181, 14.15], [4.355, 1.706, 14.102], [2.048, 0.667, 7.893], [3.734, 3.728, 5.959], [1.17, 9.641, 9.836], [0.396, 8.59, 7.675], [4.088, 7.032, 8.369], [5.14, 9.681, 6.84], [4.251, 5.845, 7.282], [4.865, 0.633, 11.728], [2.513, 10.397, 12.608], [8.278, 2.147, 10.889], [0.34, 7.268, 9.984], [0.372, 5.593, 12.048], [7.866, 5.01, 7.57], [4.957, 4.532, 6.644], [5.914, 10.472, 8.042], [8.242, 10.489, 9.326], [1.022, 4.642, 8.533], [4.654, 8.32, 7.579], [6.234, 4.219, 14.607], [6.496, 8.89, 10.258], [7.579, 8.41, 7.871], [7.849, 2.363, 8.309], [5.472, 1.56, 12.881], [9.134, 9.117, 5.798], [9.094, 10.258, 12.915], [1.551, 3.405, 7.621], [7.032, 4.193, 9.999], [1.189, 8.236, 9.023], [1.503, 1.018, 14.865], [10.079, 5.981, 10.606], [5.516, 7.758, 12.247], [7.139, 3.821, 8.389], [7.505, 6.476, 13.888], [9.204, 5.132, 5.427], [0.596, 6.619, 13.322], [6.347, 9.361, 5.765], [3.873, 10.435, 6.167], [2.26, 4.926, 9.48], [5.073, 8.178, 10.781], [7.524, 7.031, 5.684], [8.044, 4.175, 12.631], [10.393, 1.463, 9.376], [2.306, 0.413, 6.309], [2.55, 1.17, 10.348], [7.704, 5.474, 6.022], [7.001, 9.549, 8.865], [0.225, 5.644, 5.815], [2.143, 3.384, 6.079], [7.676, 8.526, 6.245], [5.615, 3.677, 7.86], [6.231, 4.824, 5.615], [2.024, 1.841, 5.576], [4.863, 6.892, 9.783], [5.924, 2.875, 12.041], [0.423, 7.21, 5.359], [0.58, 5.734, 7.408], [1.295, 9.807, 5.643], [1.266, 4.502, 5.25], [0.193, 8.676, 6.083], [7.602, 4.86, 14.093], [7.325, 3.395, 11.384], [8.733, 1.524, 9.445], [8.597, 6.482, 10.935], [2.654, 2.104, 14.445], [3.828, 9.192, 10.564], [3.379, 0.092, 11.313], [9.114, 6.65, 21.915], [9.364, 1.941, 18.387], [7.364, 9.403, 23.689], [5.617, 8.114, 23.309], [3.68, 5.245, 20.027], [2.118, 4.131, 21.726], [1.622, 5.326, 17.721], [3.868, 1.72, 23.748], [9.702, 6.903, 17.251], [8.943, 1.08, 15.261], [3.142, 2.835, 15.872], [9.12, 2.872, 23.313], [0.366, 0.287, 22.215], [5.622, 4.122, 21.729], [0.37, 1.721, 23.742], [3.714, 7.872, 20.146], [0.236, 0.277, 20.168], [7.448, 0.356, 20.099], [9.115, 8.115, 23.308], [9.05, 9.71, 19.558], [3.861, 9.405, 23.683], [7.365, 6.963, 23.736], [3.994, 0.598, 20.016], [5.733, 6.449, 18.642], [0.009, 8.18, 19.359], [0.614, 3.102, 16.632], [7.366, 5.532, 22.209], [5.623, 8.046, 19.797], [7.553, 5.26, 20.113], [4.568, 3.839, 17.844], [5.528, 4.685, 19.431], [5.749, 1.19, 17.156], [2.255, 6.664, 19.496], [3.863, 6.965, 23.735], [3.866, 4.16, 23.681], [2.051, 0.627, 19.474], [8.631, 3.283, 19.611], [0.362, 9.406, 23.68], [3.864, 5.534, 22.209], [9.195, 6.505, 19.297], [0.399, 5.774, 20.126], [7.37, 1.718, 23.75], [3.867, 0.287, 22.221], [0.368, 4.161, 23.677], [2.515, 3.61, 17.633], [5.62, 9.373, 21.731], [2.117, 6.653, 21.911], [5.62, 2.869, 23.316], [2.119, 1.401, 21.927], [9.397, 9.917, 17.612], [5.616, 6.647, 21.919], [7.857, 8.027, 19.658], [2.114, 9.377, 21.725], [9.118, 4.126, 21.726], [2.119, 2.872, 23.311], [5.619, 1.398, 21.934], [0.648, 8.647, 17.406], [7.586, 9.257, 14.754], [9.117, 1.401, 21.929], [7.368, 0.284, 22.222], [1.986, 2.484, 19.108], [2.3, 3.177, 13.345], [2.326, 7.817, 17.883], [2.115, 8.117, 23.305], [0.208, 8.919, 15.509], [5.783, 0.918, 19.078], [0.365, 5.536, 22.204], [7.371, 4.159, 23.684], [9.11, 9.376, 21.729], [10.318, 4.939, 16.491], [10.278, 1.188, 16.726], [0.366, 6.965, 23.731], [7.812, 7.951, 12.196], [0.783, 9.632, 13.527], [9.838, 7.702, 13.25], [4.108, 6.648, 14.065], [3.405, 4.762, 11.413], [5.671, 9.489, 18.527], [1.435, 0.099, 17.644], [8.892, 7.603, 15.267], [0.455, 5.928, 14.809], [0.198, 2.767, 12.375], [5.177, 9.47, 16.067], [6.707, 2.882, 19.315], [8.7, 4.691, 15.314], [6.778, 1.019, 13.692], [9.194, 4.634, 18.283], [5.346, 2.872, 15.941]]}, "structure_after_r2SCAN": {"cell_angstrom": [10.5, 10.5, 29.0], "elements": "O O Si O Si O O O O O Si Si O O O O O O O Si O O Si O O O O O Si O O O O Si O Si O Si O O Si O O O Si O O O Si O Si Si Si Si Si O O O O O O O O O Si Si Si Si O Si O Si O O O Hf O O O O O O O Hf Hf O O O O O Hf Hf O O O O O O Hf Hf O O Hf O Hf O O Hf Hf O Hf Hf O O Hf O Hf O O Hf O O O O O O Hf O Hf O O Hf O O O Hf O Hf Hf O O Hf Hf O Y Y O Tl Tl O O Y O Tl Tl O O O O Y", "tags": "1110110010000111110001001100101010111010100110110100000000110000011111112122121211122221112122111121111112211221122212222121222211221112112221121111111111111111", "positions_angstrom": [[1.907, 7.466, 13.023], [10.183, 4.637, 9.536], [1.357, 0.667, 9.335], [2.556, 7.418, 8.72], [8.259, 0.03, 13.798], [4.602, 1.379, 13.814], [2.048, 0.667, 7.893], [3.734, 3.728, 5.959], [1.163, 9.631, 9.866], [0.396, 8.59, 7.675], [4.088, 7.032, 8.369], [5.14, 9.681, 6.84], [4.251, 5.845, 7.282], [5.02, 0.598, 11.384], [2.744, 10.524, 12.661], [8.345, 2.218, 10.869], [0.35, 7.252, 9.978], [0.409, 5.474, 11.935], [7.866, 5.01, 7.57], [4.957, 4.532, 6.644], [5.914, 10.472, 8.042], [8.222, 10.51, 9.343], [1.022, 4.642, 8.533], [4.654, 8.32, 7.579], [6.341, 4.099, 14.633], [6.473, 8.865, 10.239], [7.579, 8.41, 7.871], [7.849, 2.363, 8.309], [5.657, 1.454, 12.57], [9.134, 9.117, 5.798], [9.201, 9.952, 12.614], [1.551, 3.405, 7.621], [7.049, 4.257, 9.959], [1.189, 8.236, 9.023], [1.538, 0.674, 14.656], [10.089, 5.94, 10.55], [5.554, 7.646, 12.239], [7.139, 3.821, 8.389], [7.513, 6.422, 14.113], [9.204, 5.132, 5.427], [0.695, 6.424, 13.249], [6.347, 9.361, 5.765], [3.873, 10.435, 6.167], [2.251, 4.937, 9.484], [5.098, 8.109, 10.788], [7.524, 7.031, 5.684], [7.994, 4.286, 12.546], [10.405, 1.448, 9.373], [2.306, 0.413, 6.309], [2.584, 1.115, 10.319], [7.704, 5.474, 6.022], [7.001, 9.549, 8.865], [0.225, 5.644, 5.815], [2.143, 3.384, 6.079], [7.676, 8.526, 6.245], [5.615, 3.677, 7.86], [6.231, 4.824, 5.615], [2.024, 1.841, 5.576], [4.867, 6.85, 9.772], [5.942, 2.89, 11.904], [0.423, 7.21, 5.359], [0.58, 5.734, 7.408], [1.295, 9.807, 5.643], [1.266, 4.502, 5.25], [0.193, 8.676, 6.083], [7.668, 4.8, 14.089], [7.355, 3.456, 11.318], [8.745, 1.534, 9.437], [8.624, 6.447, 10.912], [2.823, 1.56, 14.026], [3.793, 9.083, 10.646], [3.482, 0.083, 11.235], [9.383, 6.127, 21.537], [9.642, 1.394, 18.049], [7.634, 8.88, 23.311], [5.886, 7.591, 22.931], [3.97, 4.793, 19.694], [2.388, 3.607, 21.348], [1.894, 4.87, 17.403], [4.138, 1.197, 23.37], [9.994, 6.501, 16.921], [9.113, 0.808, 14.94], [3.302, 2.264, 15.525], [9.39, 2.348, 22.935], [0.635, -0.237, 21.837], [5.892, 3.599, 21.351], [0.639, 1.197, 23.364], [4.0, 7.404, 19.731], [0.492, -0.198, 19.815], [7.704, -0.128, 19.726], [9.384, 7.592, 22.93], [9.318, 9.27, 19.171], [4.131, 8.881, 23.305], [7.635, 6.439, 23.358], [4.263, 0.105, 19.628], [6.004, 5.948, 18.243], [0.33, 7.746, 18.992], [0.772, 2.677, 16.301], [7.635, 5.008, 21.831], [5.909, 7.551, 19.395], [7.81, 4.779, 19.748], [4.723, 3.351, 17.512], [5.777, 4.193, 19.039], [5.934, 0.721, 16.778], [2.536, 6.187, 19.118], [4.133, 6.441, 23.357], [4.136, 3.636, 23.303], [2.306, 0.226, 19.171], [8.893, 2.774, 19.202], [0.631, 8.882, 23.302], [4.134, 5.01, 21.831], [9.467, 6.026, 18.97], [0.676, 5.311, 19.763], [7.64, 1.195, 23.372], [4.136, -0.237, 21.843], [0.637, 3.638, 23.299], [2.678, 3.112, 17.236], [5.889, 8.85, 21.353], [2.386, 6.13, 21.533], [5.89, 2.345, 22.938], [2.388, 0.877, 21.549], [9.477, 9.34, 17.198], [5.885, 6.124, 21.541], [8.143, 7.56, 19.262], [2.383, 8.853, 21.347], [9.388, 3.602, 21.348], [2.388, 2.349, 22.933], [5.889, 0.874, 21.556], [0.98, 8.189, 17.084], [7.547, 9.183, 14.392], [9.386, 0.878, 21.551], [7.637, -0.24, 21.844], [2.225, 2.067, 18.796], [2.428, 2.732, 13.031], [2.639, 7.32, 17.457], [2.384, 7.593, 22.927], [0.393, 8.868, 15.282], [6.04, 0.413, 18.679], [0.635, 5.012, 21.826], [7.64, 3.636, 23.306], [9.38, 8.853, 21.351], [10.567, 4.575, 16.146], [10.58, 0.694, 16.281], [0.636, 6.442, 23.353], [7.83, 7.8, 12.284], [0.885, 9.4, 13.23], [9.873, 7.396, 13.41], [4.205, 6.314, 14.033], [3.376, 4.662, 11.389], [5.97, 8.988, 18.108], [1.667, -0.369, 17.374], [8.867, 7.758, 15.393], [0.933, 5.49, 14.559], [0.083, 2.822, 12.709], [5.074, 9.134, 15.699], [6.965, 2.395, 18.876], [8.938, 4.386, 15.02], [7.044, 1.001, 13.276], [9.454, 4.182, 17.941], [5.516, 2.459, 15.64]]}, "run_times": ["melt and quench of 2 cells with the learned potential PET-MAD, 64 runs (160 atoms): 2,143 to 5,660 s each on 4 vCPUs (AMD EPYC, Intel Xeon).", "r²SCAN relaxation, 124 runs (160 atoms): 97 to 1,588 s each on 16 vCPUs (AMD EPYC, Intel Xeon).", "HSE06 single point, 4 runs (160 atoms): 531 to 1,010 s each on 16 vCPUs (AMD EPYC, Intel Xeon)."]}